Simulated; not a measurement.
{"formula": "BaSrSiS4", "space_group": "P2_1/m", "property": "surface energy and band edges", "of": {"face": "(1 0 -1)", "termination": "Sr, with S at 0.40 Å beneath it as cut"}, "method": {"name": "r²SCAN+rVV10 on a slab, with HSE06 for the band edges that are marked so", "program": "dft", "known_error": "In our tests on ten faces, ionisation energies were on average 0.4 eV off in HSE06 and 0.8 in r²SCAN, and up to 1.1 and 1.7 too low (MgO), and seven faces' affinities 0.3 and 0.4 eV off on average, and up to 0.9 and 1.2; the surface energy is untested."}, "notes": ["The slab is bare and stoichiometric. A learned potential (PET-OMat) chose its cut and starting positions, from which r²SCAN+rVV10 relaxed it, with its middle held. A reconstruction may have been missed.", "The remaining notes are on the crystal's structure and ground state.", "The gap in r²SCAN+rVV10 is typically 20 to 30% too narrow, by our tests."], "values": {"surface_energy_J_per_m2": 0.42, "ionisation_energy_eV": 4.73, "electron_affinity_eV": 1.38, "ionisation_energy_hse06_eV": 5.08, "electron_affinity_hse06_eV": 1.13, "gap_at_face_eV": 3.34, "tensile_surface_stress_averaged_over_directions_N_per_m": 0.2, "outer_atoms_move_out_from_slab_middle_A": {"Sr": -0.27}}, "structure": {"cell": {"a": 6.552, "b": 6.684, "c": 8.597, "beta": 108.87}, "sites": [["Ba", "2e", 0.2116, 0.25, 0.4226], ["Sr", "2e", 0.283, 0.25, 0.9544], ["Si", "2e", 0.7088, 0.25, 0.7994], ["S", "2e", 0.8799, 0.25, 0.0546], ["S", "2e", 0.908, 0.25, 0.6467], ["S", "4f", 0.5006, 0.4998, 0.2562]], "relaxed_in": "r²SCAN+rVV10", "starting_structure": "a calculated one from the Alexandria database", "slab": {"atoms": 42, "thickness_A": 17.8, "surface_cell": {"a": 6.68, "b": 8.97, "gamma": 90.0}}}, "ground_state": {"method": "r²SCAN+rVV10", "program": "dft", "energy_above_hull_meV_per_atom": 0, "magnetic_order": "none"}, "notes_on_the_results": {"notes": ["The cut breaks 6.7 Sr–S (3.12 Å) and 3.3 Ba–S (3.19 Å) bonds per nm², besides 3.3 Sr–S (3.72 Å) contacts, for the two new faces together."]}, "run_times": {"this_property": ["The learned potential PET-OMat, first guess at the structure, which DFT may not use (14 atoms): 8 s on 4 vCPUs (Intel Xeon).", "The learned potential PET-OMat, screening and relaxations of candidate slabs, 3 runs (at most 128 atoms): from 68 s (1 face) to 5.0 min (13 faces) on 16 vCPUs (AMD EPYC), summing to 7.3 min.", "r²SCAN+rVV10 relaxation in a fixed cell, 2 runs (28 atoms, 6 k-points, cell with vacuum, 5 steps): 3 to 4 s each on one H100 GPU.", "r²SCAN+rVV10 relaxation in a fixed cell (28 atoms, 9 k-points, cell with vacuum, 6 steps): 10 s on 16 vCPUs (AMD EPYC).", "r²SCAN+rVV10 single point, 5 runs: from 10 s (14 atoms, 36 k-points) to 68 s (28 atoms, 12 k-points, cell with vacuum) on 4 vCPUs, summing to 2.0 min.", "r²SCAN+rVV10 single point (28 atoms, 12 k-points, cell with vacuum): 7 s on 16 vCPUs (AMD EPYC).", "r²SCAN+rVV10 relaxation in a fixed cell, 3 runs (42 atoms, cell with vacuum): from 18 s (9 k-points, 4 steps) to 24 s (6 k-points, 5 steps) on 16 vCPUs, summing to 63 s.", "r²SCAN+rVV10 single point, 4 runs (cell with vacuum): from 5 s (28 atoms, 4 k-points) to 18 s (42 atoms, 12 k-points) on 16 vCPUs (AMD EPYC), summing to 56 s.", "r²SCAN+rVV10 single point, 2 runs (28 atoms, 4 k-points, cell with vacuum): 11 to 12 s each on 4 vCPUs (AMD EPYC).", "r²SCAN+rVV10 single point with band energies, 3 runs (42 atoms, cell with vacuum): from 37 s (12 k-points, bands at 16 k-points) to 1.8 min (9 k-points, bands at 16 k-points) on 16 vCPUs, summing to 3.1 min.", "r²SCAN+rVV10 single point with band energies, 2 runs (14 atoms, bands at 1 k-point): 9 s (20 k-points) and 9 s (24 k-points) on 4 vCPUs (AMD EPYC).", "HSE06 single point with band energies (14 atoms, 20 k-points, bands at 2 k-points): 9 s on 16 vCPUs (AMD EPYC).", "HSE06 single point, 3 runs (28 atoms, 4 k-points, cell with vacuum): 25 to 26 s each on 16 vCPUs, summing to 77 s.", "Together these used 4.0 vCPU-hours and 8 s of an H100.", "These runs were for 3 cuts of its faces together."]}}